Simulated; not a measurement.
{"formula": "Zn2TeS", "space_group": "Cm", "property": "point defect", "of": {"defect": "Li on Zn's site", "site": ["Zn", "2a", 0.7437, 0, 0.2031]}, "method": {"name": "r²SCAN supercell at one k-point, searched from several starting structures in PBEsol, corrected for its size, and set against HSE06's band edges", "program": "VASP 6.6.1, with our DFT code for the band edges and the permittivity, and pydefect 0.10.1 for the correction", "known_error": "Twenty-four acceptors' levels were 0.26 eV from measured ones on average, and mostly too deep; formation energies were 0.5 eV off for Schottky and Frenkel pairs, nearly all in halides, and a like calculation of neutral oxygen vacancies was 0.8 eV off."}, "notes": ["Only the nearest neighbours are listed, so longer bonds may be left out.", "The remaining notes are on the crystal's structure and ground state.", "The gap in r²SCAN is typically 20 to 30% too narrow, by our tests."], "caution": "Some of these results are doubtful; see the notes after them.", "structure": {"cell": {"a": 13.464, "b": 4.078, "c": 7.037, "beta": 100.39}, "sites": [["Zn", "2a", 0, 0, 0], ["Zn", "2a", 0.2278, 0, 0.748], ["Zn", "2a", 0.4718, 0, 0.4433], ["Zn", "2a", 0.7437, 0, 0.2031], ["Te", "2a", 0.4256, 0, 0.7915], ["Te", "2a", 0.6692, 0, 0.5256], ["S", "2a", 0.1784, 0, 0.0482], ["S", "2a", 0.921, 0, 0.275]], "relaxed_in": "r²SCAN", "starting_structure": "a calculated one from the Alexandria database"}, "values": {"host_band_gap_eV": 2.1, "stable_charges": [0, -1], "transition_levels": [{"charges": "0/-1", "above_valence_band_eV": 0.05, "below_conduction_band_eV": 2.06, "kind": "shallow acceptor"}], "formation_energy_with_fermi_level_at_valence_band_top_eV": {"0": 0.7, "-1": 0.74}, "formation_energy_with_fermi_level_in_mid_gap_eV": -0.31, "growth_for_these_energies": {"favours_the_defect": "most", "chemical_potentials_from_elements_at_0_K_eV": {"Li": -1.85, "Zn": -1.14}, "in_equilibrium_with": ["the phases into which the crystal would decompose, in its place", "elemental Te", "solid ZnS from the Materials Project", "solid ZnTe from the Materials Project", "solid Li₂S from the Materials Project"]}}, "ground_state": {"method": "r²SCAN", "program": "our DFT code", "energy_above_hull_meV_per_atom": 50, "magnetic_order": "none"}, "notes_on_the_results": {"notes": ["Charges from +1 to −1 were calculated, in a supercell of 48 atoms whose images lie 10.7 Å apart. There, at one mean-value k-point, away from Γ, VASP relaxed twelve defect structures with PBEsol, and then, with r²SCAN, the best at each charge that the defect held. A relaxation stops, often at its first step in the second functional, once it is predicted to gain under 4 meV more in the first or 8 meV in the second, and that gain is counted. One that runs out of steps may have up to 50 meV left. The size correction (after Kumagai and Oba) uses a static permittivity of 9.8 to 10.2 by axis. Of three sites it is on the one that is lowest at a charge of −1, by 0.21 and 0.37 eV in PBEsol. Its other charges were started only there, and on another site its levels may differ. Of the four sites that Zn has, only three were calculated.", "Aligned by the mean electrostatic potential, HSE06's valence-band top lies 0.29 eV below r²SCAN's, and its conduction-band bottom 0.19 eV above r²SCAN's, whose gap is 1.61 eV with the supercell's settings. These values leave out spin–orbit coupling, which narrows the ground state's gap by 0.10 eV. Unless it is said below, a deep level stays put while those edges move, so its depth changes by that edge's shift.", "The level (0/−1) is shallow: no deeper state of its hole was found by a search that began in PBEsol, and a hydrogen-like model with a calculated band mass of 0.34 free-electron masses binds it by roughly 0.046 eV.", "At a charge of −1, it has 3 S at 2.39 to 2.47 Å and 1 Te at 2.74 Å, where Zn had 3 S at 2.35 to 2.40 Å and 1 Te at 2.64 Å.", "These energies put the crystal 50 meV per atom above its competing phases of other formulas, so it is taken as level with them, which narrows the chemical potentials' range or fixes them.", "With the Fermi level at the valence-band top, the formation energy is 2.21 eV at a charge of +1. By these runs that charge is never stable, and in a larger cell the defect may not keep it.", "With the Fermi level less than 1.36 eV below the conduction-band bottom its energy is below zero, so it would form until it had pushed the Fermi level back. No growth is in equilibrium with so unstable a crystal. Its own atoms' chemical potentials are on average 0.05 eV higher than those that are used, and one element's may be many times that, which would shift the formation energies, but not the levels."]}, "run_times": {"this_property": ["Our DFT code, r²SCAN single point (8 atoms, 60 k-points): 5 s on 4 vCPUs (Intel Xeon 6975P-C).", "Our DFT code, HSE06 single point with band energies (8 atoms, 64 k-points, bands at 1 k-point): 79 s on 16 vCPUs (AMD EPYC).", "Our DFT code, r²SCAN single point with band energies (8 atoms, 96 k-points, bands at 4 k-points): 18 s on 4 vCPUs (Intel Xeon Platinum 8488C).", "Our DFT code, r²SCAN DFPT Γ-point phonons, permittivity and Born charges with their ground state (8 atoms, 80 k-points, 640-point k-mesh for the density and further k-points of its own for the field's response): 95 s on 16 vCPUs (AMD EPYC).", "pydefect, finite-size charge corrections, 11 runs: 2 to 3 s each on 4 vCPUs (AMD EPYC), summing to 30 s.", "Its runs, timed or not, include those on the perfect crystal, and any on an element, but not those behind its hull of competing phases."]}}